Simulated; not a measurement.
{"formula": "Zr2MnGa8", "space_group": "P4/mmm", "property": "altermagnetism and spin splitting", "method": {"name": "r²SCAN", "program": "dft", "known_error": "Its classing of a given order agreed with a second analysis for all 137 antiferromagnets in our tests, so it is as sure as the calculated order and structure."}, "notes": ["In the calculated order, spins are opposed in all of the Mn–Mn pairs at 4.10 Å and in none at 5.80 Å. The real crystal's pattern can be another.", "The remaining notes are on the crystal's structure and ground state.", "r²SCAN can give a metal moments that are too large, or that the real one lacks, and can choose the wrong order."], "structure": {"cell": {"a": 4.101, "c": 10.958}, "sites": [["Zr", "2g", 0, 0, 0.3162], ["Mn", "1a", 0, 0, 0], ["Ga", "2e", 0, 0.5, 0.5], ["Ga", "2h", 0.5, 0.5, 0.3101], ["Ga", "4i", 0, 0.5, 0.1246]], "relaxed_in": "r²SCAN", "starting_structure": "a calculated one, made by putting other elements into a structure from the Materials Project or the Crystallography Open Database and relaxing it with the learned potential PET-OMat"}, "values": {"is_altermagnet": false, "largest_spin_moment_within_a_sphere_μB": 2.53}, "ground_state": {"method": "r²SCAN", "program": "dft", "energy_above_hull_meV_per_atom": 35, "magnetic_order": "antiferromagnetic"}, "notes_on_the_results": {"notes": ["It isn't an altermagnet, since a translation takes one spin's atoms to the other's, which makes the two spins' bands the same at every k-point. None of the orders that were searched is one.", "The remaining notes are on the crystal's structure and ground state.", "Against the structure on which the magnetic orders were first compared, the lowest one's relaxation shifts atoms by up to 0.04 Å."]}}